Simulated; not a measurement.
{"formula": "La6RhSb2", "space_group": "P-62m", "property": "electric field gradients and quadrupole couplings", "method": {"name": "r²SCAN+rVV10", "program": "dft", "known_error": "In our tests on 74 crystals, none a known magnet or with a U, 83 quadrupole couplings lay typically 10% from the measured ones, but small ones can be far off, and in four salts with nearly degenerate d orbitals Fe's Mössbauer splittings were mostly 1.6 to 3 times too large."}, "notes": ["The gradients are for atoms at rest. Vzz is the tensor's principal value of largest size. A coupling is the size of eQVzz/h, for the isotope's tabulated quadrupole moment Q (Stone, IAEA, INDC(NDS)-0833, 2021). A site's number counts its element's sites in the structure's order.", "Spin–orbit coupling is left out, which can move the gradients at and beside Sb. In our tests it moved some heavy elements' by next to nothing, and Bi's in Bi₂Se₃ by over half.", "The remaining notes are on the crystal's structure and ground state.", "r²SCAN+rVV10 can give a metal moments that are too large, or that the real one lacks, and can choose the wrong order."], "caution": "Some of these results are doubtful; see the notes after them.", "structure": {"cell": {"a": 8.734, "c": 4.211}, "sites": [["La", "3f", 0.4131, 0, 0], ["La", "3g", 0.7613, 0, 0.5], ["Rh", "1a", 0, 0, 0], ["Sb", "2d", "1/3", "2/3", 0.5]], "relaxed_in": "r²SCAN+rVV10", "starting_structure": "a calculated one from the Alexandria database"}, "values": {"sites": {"La1": {"Vzz_1e21_V_per_m2": 12.5, "asymmetry": 0.12, "isotope": "139La", "quadrupole_coupling_size_MHz": 62.3, "highest_NQR_line_MHz": 13.3}, "La2": {"Vzz_1e21_V_per_m2": -3.88, "asymmetry": 0.15, "isotope": "139La", "quadrupole_coupling_size_MHz": 19.3, "highest_NQR_line_MHz": 4.13}, "Rh": {"Vzz_1e21_V_per_m2": 10.8, "asymmetry": 0.33}, "Sb": {"Vzz_1e21_V_per_m2": -1.82, "asymmetry": 0.97, "Vzz_axis": "along c", "isotope": "121Sb", "quadrupole_coupling_size_MHz": 23.9, "highest_NQR_line_MHz": 6.35}}}, "ground_state": {"method": "r²SCAN+rVV10", "program": "dft", "energy_above_hull_meV_per_atom": 42, "magnetic_order": "ferromagnetic", "kind_of_order_is_decided_in_this_method": false}, "notes_on_the_results": {"notes": ["By Löwdin's projections, Sb's p orbital along the axis of Vzz holds 1.27 electrons, and the two across it 1.24 each on average. These counts move charge from anions to cations, so they compare only between sites with like neighbours, and to about 0.03 electron. In our tests an imbalance of under 0.2 electron followed the gradient poorly.", "At La1, La2 and Rh, a coarser mesh of k-points may change the gradient by up to a quarter, or by 0.04 × 10²¹ V/m² where it is small.", "The gradients are those of the magnetic state, whose order, uneven filling of the orbitals or slight distortion can give a site a gradient or an asymmetry that the structure's symmetry forbids. Where it makes a site's atoms differ, the largest is given. Vzz runs from +11.8 to +12.5 at La1 and from −3.88 to +2.24 at La2. An NQR line leaves out the hyperfine field of that order, which would split it.", "Where the asymmetry is near 1, Vzz's sign and axis say little.", "The remaining notes are on the crystal's structure and ground state.", "The magnetic order is undecided, since the runs disagree on how the lowest states rank.", "In its magnetic order, a distortion strains the crystal by up to 0.5% and shifts atoms by up to 0.06 Å, which is averaged out in the structure that is given."]}, "run_times": {"this_property": ["r²SCAN+rVV10 single point with electric field gradients, 2 runs (9 atoms, spin-polarised): 2.3 min (660 k-points) and 4.7 min (1,440 k-points) on 16 vCPUs (AMD EPYC).", "r²SCAN+rVV10 single point (9 atoms, 360 k-points, spin-polarised): 1.8 min on 16 vCPUs (AMD EPYC).", "Together these used 2.3 vCPU-hours."]}}